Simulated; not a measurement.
{"material": "Er₃Si₅ on InGaAs₂(001)", "family": "semiconductors under one contact", "design": {"semiconductor": "InGaAs2", "face": "(001)", "contact": "Er3Si5"}, "name": "Er₃Si₅ on InGaAs₂(001)", "semiconductor": "InGaAs2", "semiconductor_face": "(001)", "contact": "Er3Si5", "contact_structure": "AlB₂ type with ordered vacancies", "contact_space_group": "P-62m", "spin": "none, so any magnetic order is left out", "terminating_element": null, "segregated_element": null, "method": "Periodic cells of alternating semiconductor and contact, each with two interfaces and its own orientation of the contact, which takes the strain. The learned potential PET-MAD chose each cell's endings and arrangement. Our DFT code then relaxed all but the semiconductor's middle in r²SCAN (PAW, 480 eV). A barrier joins r²SCAN's Fermi level to the bulk's HSE06 band edges through the electrostatic potential in that middle, with spin–orbit coupling in the valence edge. It and the interface energy are means of the cell's two interfaces. The interface energy is against the bulk semiconductor and the strained contact, whose strain energy is the learned potential's, at the chemical potentials given, which are in the middle of any range that is left free, and against the pure element for any added atoms. That with no reservoir has each cell at the potentials that favour it least, of those that the two crystals allow with the difference between the two mixed elements held as given. A relaxation has settled once its forces are under 0.12 eV/Å and the next step promises under 0.03 eV, or once they are under 0.35 eV/Å and two steps have gained under 0.03 eV.", "check_against_measurements": {"summary": "The calculated electron barriers were compared with 84 published values, for cleanly laid metals and a few silicides on 16 semiconductors, and their difference between two semiconductors under one contact was 0.42 eV off (root mean square), or 0.38 eV without two partly finished cases. Diamond, SiC, GaN and ZnO were then set aside, as their barriers had been 0.6 to 1.2 eV off in separate checks of changing the contact, and on the other eleven it was 0.30 eV off, against 0.58 eV for predicting none, with barriers that were 0.16 eV too low on average, and nearly 0.4 eV on ZnS, ZnTe and CdTe. The difference between two contacts on one III–V crystal was worse than predicting none, and so was that between two nitrides or other such compounds on Si or Ge. On Ge, counting a later comparison, six of the seven contacts that were calculated under 0.35 eV measure 0.49 to 0.60. The ordered alloys, InAs, GaSb, AlSb, AlP, BP, BAs, BeTe, CdSe, the polar faces of CdS, compound contacts on any of these but Si and Ge, hole barriers, interface energies and the effect of changing the face are unchecked.", "properties": {"electron barrier": {"bar": "missed, with an error in a change of 0.42 eV, against a bar of 0.40 and 1.50 for predicting no change, once two partly finished cases are counted", "least_change_taken_as_resolved": "0.45 eV"}}, "failed": {"a barrier's change between two contacts on one III–V crystal": "an error in a change of 0.22 eV, against a bar of 0.40 and 0.17 for predicting no change", "a barrier's change between two nitrides or other such compounds on Si or Ge": "an error in a change of 0.36 eV, against a bar of 0.40 and 0.26 for predicting no change"}}, "known_limit": "Where our DFT code holds a lanthanide's 4f shell in the core, it uses pslibrary's PAW files with an added f projector. That projector was set by agreement with VASP, so a repeat in VASP isn't wholly independent.", "notes": ["with one cell, the barrier is that of the arrangement found, and another search could give a different one", "arsenic's chemical potential is against its layers as r²SCAN relaxed them, which lie much further apart than in grey arsenic", "the 4f electrons of Er are held in the core, as for a trivalent atom", "every interface is clean and at 0 K; the search lets the outer 3 to 4 Å of each crystal mix, which for a reactive metal can take up most or all of the contact, as that may be only 11 Å thick", "the search is short and can miss the lowest arrangement, and the barriers have no image lowering or band bending", "the k-mesh is shifted to leave out the zone's centre, so states at a band's very edge aren't sampled; a negative barrier means that the Fermi level lies in the band, and its size is rough", "VASP supplied the band edges' small steps from the k-mesh to the true extrema, and the spin–orbit shift", "the learned potential was given Y in place of Er", "the two mixed elements' chemical potentials differ as the energies of formation of InAs and GaAs do, or as nearly as the contact allows", "InGaAs₂ is an ordered crystal, which stands for the alloy with equal parts"], "caution": "Some of these results are doubtful; see the notes after them.", "electron_barrier_eV": -0.36, "hole_barrier_eV": 0.87, "hse06_band_gap_eV": 0.52, "interface_energy_J_per_m2": 0.06, "interface_energy_with_no_reservoir_J_per_m2": 0.72, "values_are": "means over the cells", "cells_without_a_result": 0, "barrier_standard_error_eV": 0.16, "barrier_standard_error_is": "from the difference between a cell's two interfaces", "chemical_potentials_against_the_elements_eV": {"In": -0.36, "Ga": -0.49, "As": -0.36, "Er": -0.93, "Si": -0.56}, "cells": [{"contact_face": "(10-10)", "contact_strains_percent": [0.9, -4.5], "area_angstrom2": 103.5, "formula": "As54Er32Ga24In24Si42", "electron_barrier_eV": -0.36, "hole_barrier_eV": 0.87, "interface_energy_J_per_m2": 0.06, "rough_electron_barriers_at_the_semiconductors_upper_and_lower_faces_from_the_field_in_its_middle_eV": [-0.52, -0.19], "k_mesh": [4, 2, 1], "largest_force_eV_per_angstrom": 0.04, "relaxation_settled": true, "thickest_mixed_layer_angstrom": 1.4, "contact_atoms": 74, "contact_atoms_over_3.6_angstrom_from_the_semiconductors": 47, "structure_from_the_learned_potential": {"lattice_angstrom": [[8.308, 0.0, 0.0], [0.0, 12.462, 0.0], [-0.353, -1.534, 39.717]], "species": ["Er", "Er", "Er", "Er", "Si", "Si", "Si", "Si", "Si", "Si", "Si", "Si", "Si", "Si", "Er", "Er", "Er", "Er", "As", "As", "As", "As", "As", "As", "Er", "Er", "Si", "Si", "In", "In", "In", "In", "In", "In", "As", "As", "As", "As", "As", "As", "Ga", "Ga", "Ga", "Ga", "Ga", "Ga", "As", "As", "As", "As", "As", "As", "In", "In", "In", "In", "In", "In", "As", "As", "As", "As", "As", "As", "Ga", "Ga", "Ga", "Ga", "Ga", "Ga", "As", "As", "As", "As", "As", "As", "In", "In", "In", "In", "In", "In", "As", "As", "As", "As", "As", "As", "Ga", "Ga", "Ga", "Ga", "Ga", "Ga", "As", "As", "As", "As", "As", "As", "In", "In", "In", "In", "In", "In", "As", "As", "As", "As", "As", "As", "Ga", "Ga", "Ga", "Ga", "Ga", "Ga", "As", "As", "As", "As", "As", "Er", "Er", "As", "Er", "Er", "Er", "Er", "Si", "Si", "Si", "Si", "Si", "Si", "Si", "Si", "Si", "Si", "Er", "Er", "Er", "Er", "Er", "Er", "Er", "Er", "Si", "Si", "Si", "Si", "Si", "Si", "Si", "Si", "Er", "Er", "Er", "Er", "Si", "Si", "Si", "Si", "Si", "Si", "Si", "Si", "Si", "Si", "Si", "Si", "Er", "Er", "Er", "Er"], "cartesian_positions_angstrom": [[8.308, 7.656, -16.268], [4.157, 7.656, -16.268], [8.309, 1.417, -16.239], [4.156, 1.417, -16.24], [6.231, 9.584, -16.009], [6.232, 3.402, -16.072], [2.077, 9.582, -15.996], [2.078, 3.4, -16.076], [2.078, 5.712, -15.949], [6.231, 5.713, -15.962], [2.08, 11.912, -15.807], [6.235, 11.91, -15.803], [2.08, 1.773, -14.242], [6.233, 1.774, -14.241], [4.155, 4.638, -14.18], [8.307, 4.638, -14.18], [4.154, 10.539, -14.042], [8.307, 10.539, -14.042], [4.163, 7.612, -13.261], [8.315, 7.611, -13.261], [6.231, 11.883, -12.404], [2.077, 11.882, -12.405], [2.076, 3.55, -12.494], [6.23, 3.55, -12.493], [4.153, 1.409, -12.118], [8.309, 1.409, -12.118], [6.24, 7.822, -11.903], [2.085, 7.822, -11.904], [6.239, 10.048, -10.436], [2.085, 10.047, -10.437], [2.084, 6.052, -10.039], [6.238, 6.051, -10.038], [2.077, 3.265, -9.811], [6.231, 3.264, -9.81], [4.154, 2.039, -8.805], [8.309, 2.039, -8.804], [4.161, 10.322, -8.797], [8.315, 10.322, -8.798], [4.16, 6.304, -8.491], [0.006, 6.305, -8.491], [0.007, -0.084, -7.383], [8.31, 4.181, -7.245], [8.313, 8.387, -7.236], [4.16, 12.378, -7.383], [4.155, 4.181, -7.245], [4.158, 8.387, -7.237], [6.237, -0.001, -5.991], [6.233, 4.127, -5.904], [6.236, 8.335, -5.893], [2.083, 12.462, -5.991], [2.079, 4.127, -5.904], [2.082, 8.335, -5.892], [6.231, 10.385, -4.323], [6.231, 2.077, -4.323], [6.231, 6.231, -4.323], [2.077, 10.385, -4.323], [2.077, 2.077, -4.323], [2.077, 6.231, -4.323], [0.0, 10.385, -2.726], [8.308, 2.077, -2.726], [8.308, 6.231, -2.726], [4.154, 10.385, -2.726], [4.154, 2.077, -2.726], [4.154, 6.231, -2.726], [0.0, 0.0, -1.363], [8.308, 4.154, -1.363], [8.308, 8.308, -1.363], [4.154, 12.462, -1.363], [4.154, 4.154, -1.363], [4.154, 8.308, -1.363], [6.231, 0.0, 0.0], [6.231, 4.154, 0.0], [6.231, 8.308, 0.0], [2.077, 12.462, 0.0], [2.077, 4.154, 0.0], [2.077, 8.308, 0.0], [6.231, 10.385, 1.597], [6.231, 2.077, 1.597], [6.231, 6.231, 1.597], [2.077, 10.385, 1.597], [2.077, 2.077, 1.597], [2.077, 6.231, 1.597], [0.0, 10.385, 3.195], [8.308, 2.077, 3.195], [8.308, 6.231, 3.195], [4.154, 10.385, 3.195], [4.154, 2.077, 3.195], [4.154, 6.231, 3.195], [0.0, 0.0, 4.557], [8.308, 4.154, 4.557], [8.308, 8.308, 4.557], [4.154, 12.462, 4.557], [4.154, 4.154, 4.557], [4.154, 8.308, 4.557], [6.23, 0.016, 5.902], [6.223, 4.146, 5.959], [6.229, 8.3, 5.966], [2.083, 12.452, 5.914], [2.078, 4.133, 5.976], [2.078, 8.306, 5.966], [6.267, 10.426, 7.482], [6.209, 2.055, 7.522], [2.118, 10.408, 7.522], [2.121, 2.022, 7.536], [6.139, 6.213, 7.54], [1.975, 6.225, 7.536], [0.012, 1.902, 9.104], [0.039, 10.569, 9.113], [4.226, 10.587, 9.135], [4.194, 1.832, 9.212], [4.034, 6.187, 9.179], [8.192, 6.227, 9.196], [4.187, 8.513, 10.29], [8.029, 8.546, 10.351], [8.254, 3.917, 10.375], [3.924, 3.89, 10.404], [0.228, 0.02, 10.76], [4.693, 12.383, 10.91], [1.856, 8.478, 11.841], [2.471, 0.251, 12.115], [6.008, 8.267, 12.003], [5.995, 3.981, 11.978], [1.842, 4.103, 12.054], [3.773, 6.263, 12.182], [8.177, 6.242, 12.238], [6.759, -0.057, 12.435], [3.882, 9.721, 13.701], [7.879, 9.741, 13.699], [3.765, 2.665, 13.774], [7.903, 2.61, 13.767], [5.926, 5.6, 13.918], [1.743, 11.942, 14.217], [1.769, 7.683, 14.18], [1.717, 4.126, 15.423], [1.762, 9.895, 15.625], [5.865, 10.438, 15.708], [5.878, 4.004, 15.675], [5.845, 1.693, 15.676], [1.715, 1.769, 15.719], [5.884, 8.115, 15.592], [3.774, 6.17, 15.852], [8.002, 6.172, 15.868], [7.977, 12.304, 16.144], [3.763, 12.298, 16.23], [7.931, 9.242, 17.665], [7.97, 2.995, 17.598], [3.835, 9.234, 17.696], [3.782, 2.999, 17.607], [1.712, 11.222, 17.899], [1.725, 5.017, 17.717], [5.884, 11.251, 17.939], [5.88, 5.021, 17.788], [1.719, 1.101, 18.146], [1.729, 7.328, 17.794], [5.882, 1.118, 18.12], [5.884, 7.318, 17.954], [7.959, 12.203, 19.763], [7.988, 6.042, 19.649], [3.794, 12.198, 19.767], [3.773, 6.042, 19.648], [1.723, 9.644, 19.76], [1.725, 3.513, 19.658], [5.89, 9.667, 19.773], [5.883, 3.48, 19.661], [1.723, 1.088, 21.339], [1.726, 7.349, 21.377], [5.878, 1.09, 21.344], [5.88, 7.349, 21.349], [1.721, 11.218, 21.648], [1.725, 5.031, 21.552], [5.878, 11.226, 21.652], [5.879, 5.035, 21.532], [7.958, 3.018, 21.733], [7.956, 9.229, 21.856], [3.8, 3.017, 21.73], [3.803, 9.23, 21.853]]}, "structure_relaxed_in_r2scan": {"lattice_angstrom": [[8.308, 0.0, 0.0], [0.0, 12.462, 0.0], [-0.366, -1.411, 39.468]], "species": ["Er", "Er", "Er", "Er", "Si", "Si", "Si", "Si", "Si", "Si", "Si", "Si", "Si", "Si", "Er", "Er", "Er", "Er", "As", "As", "As", "As", "As", "As", "Er", "Er", "Si", "Si", "In", "In", "In", "In", "In", "In", "As", "As", "As", "As", "As", "As", "Ga", "Ga", "Ga", "Ga", "Ga", "Ga", "As", "As", "As", "As", "As", "As", "In", "In", "In", "In", "In", "In", "As", "As", "As", "As", "As", "As", "Ga", "Ga", "Ga", "Ga", "Ga", "Ga", "As", "As", "As", "As", "As", "As", "In", "In", "In", "In", "In", "In", "As", "As", "As", "As", "As", "As", "Ga", "Ga", "Ga", "Ga", "Ga", "Ga", "As", "As", "As", "As", "As", "As", "In", "In", "In", "In", "In", "In", "As", "As", "As", "As", "As", "As", "Ga", "Ga", "Ga", "Ga", "Ga", "Ga", "As", "As", "As", "As", "As", "Er", "Er", "As", "Er", "Er", "Er", "Er", "Si", "Si", "Si", "Si", "Si", "Si", "Si", "Si", "Si", "Si", "Er", "Er", "Er", "Er", "Er", "Er", "Er", "Er", "Si", "Si", "Si", "Si", "Si", "Si", "Si", "Si", "Er", "Er", "Er", "Er", "Si", "Si", "Si", "Si", "Si", "Si", "Si", "Si", "Si", "Si", "Si", "Si", "Er", "Er", "Er", "Er"], "cartesian_positions_angstrom": [[8.307, 7.642, -16.26], [4.158, 7.642, -16.262], [8.308, 1.408, -16.22], [4.155, 1.406, -16.221], [6.232, 9.552, -16.0], [6.23, 3.386, -16.066], [2.077, 9.547, -16.013], [2.078, 3.379, -16.033], [2.078, 5.705, -15.883], [6.233, 5.706, -15.887], [2.077, 11.875, -15.778], [6.232, 11.886, -15.791], [2.078, 1.734, -14.249], [6.231, 1.798, -14.253], [4.163, 4.569, -14.204], [8.302, 4.57, -14.203], [4.152, 10.539, -14.073], [8.313, 10.539, -14.071], [4.156, 7.615, -13.282], [8.308, 7.614, -13.281], [6.233, 11.888, -12.417], [2.078, 11.89, -12.401], [2.078, 3.512, -12.512], [6.233, 3.537, -12.49], [4.159, 1.406, -12.169], [8.306, 1.407, -12.166], [6.232, 7.811, -11.899], [2.078, 7.813, -11.902], [6.232, 10.05, -10.443], [2.078, 10.045, -10.436], [2.078, 6.045, -10.038], [6.231, 6.04, -10.037], [2.078, 3.269, -9.84], [6.232, 3.262, -9.823], [4.15, 2.011, -8.824], [8.314, 2.011, -8.824], [4.156, 10.312, -8.789], [8.307, 10.312, -8.789], [4.154, 6.305, -8.475], [0.0, 6.305, -8.476], [0.002, -0.09, -7.39], [8.31, 4.147, -7.267], [8.308, 8.383, -7.23], [4.154, 12.372, -7.39], [4.154, 4.147, -7.267], [4.156, 8.383, -7.23], [6.232, -0.002, -5.985], [6.232, 4.128, -5.909], [6.232, 8.336, -5.882], [2.078, 12.46, -5.984], [2.077, 4.128, -5.908], [2.078, 8.336, -5.883], [6.231, 10.385, -4.323], [6.231, 2.077, -4.323], [6.231, 6.231, -4.323], [2.077, 10.385, -4.323], [2.077, 2.077, -4.323], [2.077, 6.231, -4.323], [0.0, 10.385, -2.726], [8.308, 2.077, -2.726], [8.308, 6.231, -2.726], [4.154, 10.385, -2.726], [4.154, 2.077, -2.726], [4.154, 6.231, -2.726], [0.0, 0.0, -1.363], [8.308, 4.154, -1.363], [8.308, 8.308, -1.363], [4.154, 12.462, -1.363], [4.154, 4.154, -1.363], [4.154, 8.308, -1.363], [6.231, 0.0, 0.0], [6.231, 4.154, 0.0], [6.231, 8.308, 0.0], [2.077, 12.462, 0.0], [2.077, 4.154, 0.0], [2.077, 8.308, 0.0], [6.231, 10.385, 1.597], [6.231, 2.077, 1.597], [6.231, 6.231, 1.597], [2.077, 10.385, 1.597], [2.077, 2.077, 1.597], [2.077, 6.231, 1.597], [0.0, 10.385, 3.195], [8.308, 2.077, 3.195], [8.308, 6.231, 3.195], [4.154, 10.385, 3.195], [4.154, 2.077, 3.195], [4.154, 6.231, 3.195], [0.0, 0.0, 4.557], [8.308, 4.154, 4.557], [8.308, 8.308, 4.557], [4.154, 12.462, 4.557], [4.154, 4.154, 4.557], [4.154, 8.308, 4.557], [6.231, 0.0, 5.911], [6.225, 4.126, 5.946], [6.231, 8.321, 5.957], [2.085, 12.449, 5.911], [2.08, 4.133, 5.963], [2.081, 8.325, 5.946], [6.278, 10.425, 7.559], [6.221, 2.039, 7.562], [2.149, 10.41, 7.563], [2.145, 2.021, 7.559], [6.146, 6.213, 7.529], [1.992, 6.243, 7.536], [0.041, 1.847, 9.122], [0.079, 10.586, 9.164], [4.235, 10.606, 9.211], [4.204, 1.781, 9.233], [4.056, 6.198, 9.143], [8.201, 6.234, 9.147], [4.169, 8.48, 10.304], [8.054, 8.516, 10.342], [8.254, 3.884, 10.367], [3.875, 3.862, 10.385], [0.429, 0.026, 10.906], [4.738, 12.368, 11.125], [1.848, 8.471, 11.878], [2.58, 0.212, 12.374], [6.048, 8.287, 11.937], [5.954, 3.83, 11.938], [1.848, 4.032, 12.015], [3.802, 6.189, 12.134], [8.103, 6.157, 12.147], [6.962, -0.071, 12.56], [3.81, 9.429, 13.861], [7.932, 9.569, 13.785], [3.758, 2.8, 13.84], [7.85, 2.741, 13.845], [5.917, 5.418, 13.817], [1.816, 11.352, 14.319], [1.755, 7.138, 13.917], [1.692, 4.185, 15.416], [1.71, 8.711, 15.723], [5.856, 10.447, 15.641], [5.852, 4.035, 15.678], [5.834, 1.738, 15.68], [1.69, 1.816, 15.654], [5.878, 8.1, 15.535], [3.759, 6.217, 15.823], [7.988, 6.22, 15.823], [7.937, 12.377, 15.962], [3.782, 12.382, 16.082], [7.889, 9.313, 17.599], [7.96, 3.062, 17.544], [3.843, 9.308, 17.617], [3.756, 3.071, 17.544], [1.7, 11.23, 17.609], [1.709, 5.102, 17.63], [5.87, 11.356, 17.806], [5.874, 5.113, 17.713], [1.698, 1.115, 17.993], [1.712, 7.428, 17.869], [5.858, 1.213, 18.104], [5.868, 7.408, 17.925], [7.968, 12.256, 19.6], [7.959, 6.058, 19.535], [3.758, 12.254, 19.613], [3.776, 6.056, 19.532], [1.705, 9.888, 19.61], [1.708, 3.644, 19.552], [5.868, 9.819, 19.64], [5.867, 3.617, 19.555], [1.711, 1.195, 21.136], [1.714, 7.469, 21.095], [5.866, 1.204, 21.074], [5.868, 7.459, 21.122], [1.709, 11.342, 21.494], [1.711, 5.15, 21.397], [5.869, 11.348, 21.471], [5.866, 5.145, 21.388], [7.943, 3.112, 21.588], [7.95, 9.344, 21.651], [3.788, 3.111, 21.585], [3.784, 9.346, 21.649]]}}], "notes_on_the_results": {"notes": ["in cell 1 the two interfaces together are rich in the semiconductor's anions, as the search could choose among a face's endings and add atoms; a real contact with fewer to draw on could have another barrier", "at electron barriers under 0.17 eV the Fermi level is inside r²SCAN's own conduction band, whose electrons may hold the barrier up", "the search could add or remove atoms at the chemical potentials given, as if from a reservoir, and the interface energy includes what that gained; had the two crystals been their only source, with pure elements left over or the alloy's proportions shifted, the same cells would give 0.72 J/m², or less if those elements reacted in turn", "along (001) this ordered alloy is a stack of pure planes, and the search tried only three of each face's four endings, so which parent compound's layer meets the contact, and a surplus of up to a plane, may come from that limit or from only a slight preference", "the calculated gap is 0.2 to 0.4 eV narrower than the measured one"]}, "run_times": ["structure search with the learned potential PET-MAD (176 atoms): 901 s on 16 vCPUs (AMD EPYC).", "r²SCAN relaxation in our DFT code (176 atoms): 518 s on 16 vCPUs (AMD EPYC).", "r²SCAN single point in our DFT code (176 atoms): 457 s on 60 vCPUs (AMD EPYC)."]}